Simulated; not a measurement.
{"formula": "Y3Ni2Si3", "space_group": "Cmcm", "property": "relaxed structure and formation energy", "method": {"name": "r²SCAN", "program": "dft", "known_error": "On alloys and other crystals with few anions or none in our tests, it missed measured formation enthalpies by 0.05 eV per atom and volumes by 1.5% on average. Its competing phases and elements may have used any of our builds. Put on one zero, their energies agreed within 0.13 meV per atom in nine of ten, but about one magnetic run in fifty ended in another state."}, "notes": ["A learned potential took the relaxation's first steps, and DFT finished it. No distortion of lower symmetry was looked for, except any that an order of spins or orbitals brings, so the crystal may be unstable against one.", "The hull is built from a list of measured and predicted phases of these elements, in the same method. Most of those were relaxed by a learned potential and then loosely by DFT, which in a few left the potential's cell as it was.", "In our tests the cohesive energies of 22 transition metals missed by 0.4 eV per atom on average, and a compound carries its elements' errors in proportion.", "The states at the Fermi level are averaged over about 0.1 eV.", "A label such as Y1 counts that element's sites, in the structure's order.", "The formation energy is relative to hcp Y (ferromagnetic in r²SCAN, unlike the real metal; the moments lower that metal by about 40 meV per Y atom), ferromagnetic fcc Ni and diamond Si.", "Our list of phases has no other structure of this formula, so none was compared."], "structure": {"cell": {"a": 4.139, "b": 10.145, "c": 13.885}, "sites": [["Y", "4c", 0, 0.1282, 0.25], ["Y", "8f", 0, 0.4096, 0.109], ["Ni", "8f", 0, 0.2987, 0.596], ["Si", "4c", 0, 0.8261, 0.25], ["Si", "8f", 0, 0.1207, 0.0381]], "relaxed_in": "r²SCAN", "before_relaxation": {"source": "a calculated one from the Open Quantum Materials Database", "space_group": "Cmcm", "cell": {"a": 4.148, "b": 10.167, "c": 13.883}, "sites": [["Y", "4c", 0, 0.129, 0.25], ["Y", "8f", 0, 0.4113, 0.1098], ["Ni", "8f", 0, 0.2969, 0.5957], ["Si", "4c", 0, 0.8278, 0.25], ["Si", "8f", 0, 0.1199, 0.038]]}}, "values": {"formation_energy_eV_per_atom": -0.853, "energy_above_hull_meV_per_atom": 11, "cohesive_energy_eV_per_atom": 5.31, "band_gap_eV": 0.0, "states_at_fermi_level_per_eV_per_atom": 0.31, "unenhanced_sommerfeld_coefficient_mJ_per_K2_per_mol_of_atoms": 0.73, "density_g_per_cm3": 5.34, "volume_Å3_per_atom": 18.22, "magnetic_order": "none", "dimensions_of_bonding": 3, "is_polar": false, "nearest_neighbours_Å": {"Ni–Si": 2.37, "Y–Si": 2.88}, "neighbours": {"Y1": "5 Si (2 at 2.88, 2 at 2.94 and 1 at 3.06 Å), 4 Ni at 3.07 Å and 6 Y (2 at 3.46 and 4 at 3.61 Å)", "Y2": "7 Si at 2.92 to 3.14 Å, 4 Ni (3 at 2.96 and 1 at 3.06 Å) and 4 Y (1 at 3.46, 1 at 3.54 and 2 at 3.61 Å)", "Ni": "4 Si (2 at 2.37, 1 at 2.49 and 1 at 2.59 Å) and 6 Y (3 at 2.96, 1 at 3.06 and 2 at 3.07 Å)", "Si1": "2 Ni at 2.49 Å (119° apart) and 7 Y (2 at 2.88, 4 at 2.97 and 1 at 3.06 Å)", "Si2": "3 Ni (2 at 2.37 and 1 at 2.59 Å), 1 Si at 2.67 Å and 6 Y at 2.92 to 3.14 Å"}, "shortest_distances_of_other_pairs_Å": {"Ni–Ni": 3.52}, "lowest_mixture_of_other_formulas": [{"formula": "YNiSi", "space_group": "I4_1md", "share_of_atoms": 0.562, "formation_energy_eV_per_atom": -0.839, "structure_is_by_analogy": true}, {"formula": "Y3NiSi3", "space_group": "C2/m", "share_of_atoms": 0.438, "formation_energy_eV_per_atom": -0.897, "structure_is_from": "our own calculations"}], "energy_above_that_mixture_meV_per_atom": 11}, "notes_on_the_results": {"notes": ["The relaxed crystal is itself among the listed phases, one built by analogy with a form of Y₃Pd₂Si₃.", "No lower state came from starting with parallel or opposed spins."]}, "run_times": {"relaxation_and_ground_state": ["The learned potential PET-OMat, first guess at the structure, which DFT may not use (16 atoms): 8 s on 4 vCPUs (AMD EPYC).", "r²SCAN single point, 2 runs (16 atoms): 17 s (120 k-points, light settings) and 30 s (40 k-points, spin-polarised) on 4 vCPUs (AMD EPYC).", "r²SCAN single point, 9 runs: from 12 s (16 atoms, 324 k-points) to 29 s (32 atoms, 60 k-points, spin-polarised, light settings) on 16 vCPUs (AMD EPYC), summing to 2.8 min.", "r²SCAN relaxation (16 atoms, 180 k-points, 6 steps): 13 s on 16 vCPUs (AMD EPYC).", "r²SCAN single point with band energies (16 atoms, 160 k-points, bands at 147 k-points): 19 s on 16 vCPUs (AMD EPYC).", "Together these used 56 vCPU-minutes."]}}